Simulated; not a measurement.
{"formula": "V3O7", "space_group": "Pmmn", "property": "dielectric response", "method": {"name": "r²SCAN+U+rVV10 (U = 1 eV on V) finite displacements for the vibrations and the Born charges, by forces and Berry phases, and HSE06 perturbation theory for the electronic permittivity, at 0 K, in its magnetic order", "program": "dft", "known_error": "In our tests of this method on magnetic insulators in which HSE06 gave a value, most of them with a U, the electronic permittivity was typically 5% from the measured one (12 crystals, whose mean errors reached 10%), and the static one typically 7% (15, many measured at room temperature, whose mean errors reached 21%)."}, "notes": ["Perturbation theory here doesn't take r²SCAN with spin, so the electronic permittivity is HSE06's, on the same structure.", "The indices and the reflectance, at normal incidence, hold well below the gap and above the vibrations, and the polarisability is by Clausius and Mossotti's relation. A single permittivity is a mean over directions, and the single index and the reflectance follow from the mean electronic permittivity. The principal indices are listed lowest first, and the birefringence is their spread.", "Tensors have x along a and y in the plane of a and b, and a Born tensor is that of the atom at its site's listed position, with a row for each direction of the field. An element's sites are numbered in the structure's order.", "The listed frequencies are harmonic, at Γ and transverse, with each degenerate set given once. Stability away from Γ wasn't calculated.", "The remaining notes are on the crystal's structure and ground state.", "r²SCAN+U+rVV10 can choose the wrong magnetic order, or give one to a crystal that really has none.", "A U can give moments to a compound with one d electron that really has none, as it does the metal SrVO₃, and VO₂, whose ions really pair."], "caution": "Some of these results are doubtful; see the notes after them.", "values": {"static_permittivity": 16.2, "electronic_permittivity": 4.42, "ionic_permittivity": 11.7, "refractive_index": 2.1, "principal_refractive_indices": [1.957, 2.008, 2.321], "birefringence": 0.364, "reflectance_below_the_gap": 0.126, "electronic_polarisability_Å3_per_formula_unit": 15.3, "static_permittivity_tensor": [[35.3, 0, 0], [0, 7.64, 0], [0, 0, 5.59]], "electronic_permittivity_tensor": [[5.39, 0, 0], [0, 3.83, 0], [0, 0, 4.03]], "born_charges_e": [{"site": "V1", "mean": 3.93, "tensor": [[3.45, 0, 0], [0, 4.69, 0], [0, 0, 3.66]]}, {"site": "V2", "mean": 4.83, "tensor": [[7.73, 0, 0], [0, 2.7, 0.23], [0, 0.24, 4.05]]}, {"site": "O1", "mean": -1.45, "tensor": [[-0.89, 0, 0], [0, -0.82, 0], [0, 0, -2.64]]}, {"site": "O2", "mean": -1.25, "tensor": [[-0.68, 0, 0], [0, -0.37, -0.14], [0, -0.07, -2.71]]}, {"site": "O3", "mean": -2.41, "tensor": [[-4.17, -0.7, 0.88], [-0.68, -2.13, -0.23], [0.34, -0.06, -0.93]]}], "infrared_active_frequencies_cm-1": [86, 155, 173, 212, 237, 248, 256, 257, 293, 362, 374, 380, 442, 443, 549, 589, 618, 754, 801, 984, 1014, 1015], "permittivity_that_each_adds": [0.04, 0.01, 0.04, 0.0, 7.02, 0.06, 0.06, 1.22, 0.01, 0.06, 0.49, 0.22, 0.16, 0.18, 0.33, 1.39, 0.02, 0.12, 0.02, 0.09, 0.0, 0.19], "other_optical_frequencies_cm-1": [115, 121, 143, 150, 184, 209, 216, 235, 240, 255, 275, 278, 281, 296, 302, 322, 346, 359, 361, 381, 402, 410, 435, 472, 484, 486, 516, 601, 684, 694, 781, 781, 982, 1037, 1040], "highest_polar_longitudinal_frequency_cm-1": 1112}, "structure": {"origin_choice": 2, "cell": {"a": 5.393, "b": 10.659, "c": 4.196}, "sites": [["V", "2a", 0.25, 0.25, 0.119], ["V", "4e", 0.25, 0.5234, 0.8878], ["O", "2a", 0.25, 0.25, 0.4977], ["O", "4e", 0.25, 0.5294, 0.5128], ["O", "8g", 0.0206, 0.1144, 0.9989]], "relaxed_in": "r²SCAN+U+rVV10 (U = 1 eV on V)", "starting_structure": "a calculated one from the Alexandria database"}, "ground_state": {"method": "r²SCAN+U+rVV10", "program": "dft", "energy_above_hull_meV_per_atom": 43, "magnetic_order": "ferromagnetic", "kind_of_order_is_decided_in_this_method": false}, "notes_on_the_results": {"notes": ["Of the 11.7 that the ions add to the mean permittivity, 7.02 comes from the vibration at 237 cm⁻¹ (kinetic energy 64% O and 36% V), 1.39 from that at 589 cm⁻¹ (90% O and 10% V) and 1.22 from that at 257 cm⁻¹ (86% O and 14% V). The polar vibrations' mean frequency, weighted by what each adds and taken over inverse squares, is 271 cm⁻¹.", "The lowest optical vibration's kinetic energy is 56% V and 44% O, and the highest one's 76% O and 24% V.", "Where the gap without exact exchange is narrow or closed, as it is here, HSE06's electronic permittivity can be far off.", "The structure's symmetry forbids piezoelectricity.", "For comparison, the crystal was relaxed again and calculated wholly in PBEsol, with a U of 2.4 eV on V, without dispersion forces. Its volume there is 2.7% larger. Its gap on the k-mesh is then 1.00 eV. That gives a mean electronic permittivity of 5.25 and a static one of 14.2, with the lowest vibration at 78 cm⁻¹. That relaxation, and any run in PBEsol with phonons or Berry phases, count in this record's times, but not in its values.", "The remaining notes are on the crystal's structure and ground state.", "Another structure of this formula, one from the Materials Project in space group C2/c, lies 36 meV per atom below the crystal.", "The magnetic order is undecided, since the lowest states are too close to rank with confidence."]}, "run_times": {"this_property": ["r²SCAN+U+rVV10 finite-difference Γ-point phonons with their ground state (20 atoms, 96 k-points, spin-polarised): 5.9 min on 16 vCPUs (Intel Xeon).", "r²SCAN+U+rVV10 single point with Berry-phase polarisation, 21 runs (20 atoms, 252 k-points, spin-polarised): 23 s to 2.4 min each on 16 vCPUs, summing to 28 min.", "HSE06 single point (20 atoms, 32 k-points, spin-polarised): 3.5 min on 16 vCPUs (Intel Xeon).", "HSE06 DFPT permittivity and Born charges with their ground state (20 atoms, 32 k-points, further k-points of its own for the field's response, spin-polarised): 8.8 min on 32 vCPUs (Intel Xeon).", "PBEsol+U single point, 4 runs (20 atoms, spin-polarised): from 10 s (24 k-points, light settings) to 11 s (48 k-points) on 4 vCPUs (AMD EPYC), summing to 42 s.", "PBEsol+U single point (20 atoms, 192 k-points, spin-polarised): 14 s on 16 vCPUs (AMD EPYC).", "PBEsol+U search for the lowest filling of the orbitals, 2 runs (20 atoms, 18 k-points, spin-polarised, light settings): 9 s each on 4 vCPUs (AMD EPYC).", "PBEsol+U relaxation, 3 runs (20 atoms, spin-polarised): from 14 s (80 k-points, 6 steps) to 20 s (80 k-points, 8 steps) on 16 vCPUs (AMD EPYC), summing to 49 s.", "PBEsol+U single point with band energies, 2 runs (20 atoms, 168 k-points, spin-polarised): 14 s (bands at 19 k-points) and 23 s (bands at 115 k-points) on 16 vCPUs (AMD EPYC).", "PBEsol+U DFPT Γ-point phonons, permittivity and Born charges with their ground state (20 atoms, 80 k-points, further k-points of its own for the field's response, spin-polarised): 3.1 min on 16 vCPUs (Intel Xeon).", "Together these used 16 vCPU-hours."]}}